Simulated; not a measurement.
{"formula": "BaSc2Si3O10", "space_group": "P2_1/m", "property": "point defect", "of": {"defect": "Ba on Sc's site"}, "method": {"name": "HSE06 supercell at one k-point, with the atoms held where r²SCAN left them after a search in PBEsol, and corrected for its size", "program": "VASP 6.6.1, with our DFT code for the band gap and the permittivities, and pydefect 0.10.1 for the correction", "known_error": "This sort of defect wasn't checked systematically, but donors' levels deeper than 0.1 eV were 0.3 eV from measured ones on average, and anion vacancies' 0.5 eV; it binds localised holes less deeply than our study in r²SCAN, by up to 2 eV in the widest gaps."}, "notes": ["Charges from +1 to −1 were calculated, in a supercell of 96 atoms whose images lie 9.6 Å apart. There, at one mean-value k-point, away from Γ, VASP relaxed ten defect structures with PBEsol, and then, with r²SCAN, the best at each charge that the defect held. A relaxation stops, often at its first step in the second functional, once it is predicted to gain under 4 meV more in the first or 8 meV in the second, and that gain is counted. One that runs out of steps may have up to 50 meV left. The size correction (after Kumagai and Oba) uses a static permittivity of 9.6 to 10.5 by axis.", "Only the nearest neighbours are listed, so longer bonds may be left out.", "The remaining notes are on the crystal's structure and ground state.", "The gap in r²SCAN is typically 20 to 30% too narrow, by our tests."], "caution": "Some of these results are doubtful; see the notes after them.", "values": {"host_band_gap_eV": 6.84, "stable_charges": [0, -1], "further_charges_may_be_stable": true, "transition_levels": [{"charges": "0/-1", "above_valence_band_eV": 0.93, "below_conduction_band_eV": 5.91}]}, "structure": {"cell": {"a": 5.281, "b": 11.948, "c": 6.602, "beta": 107.19}, "sites": [["Ba", "2e", 0.2396, 0.25, 0.4758], ["Sc", "4f", 0.1518, 0.6018, 0.1777], ["Si", "2e", 0.427, 0.25, 0.0121], ["Si", "4f", 0.3028, 0.5537, 0.7104], ["O", "2e", 0.1238, 0.25, 0.8614], ["O", "2e", 0.6539, 0.25, 0.8928], ["O", "4f", 0.102, 0.5424, 0.8577], ["O", "4f", 0.1482, 0.6116, 0.4865], ["O", "4f", 0.4566, 0.0608, 0.6989], ["O", "4f", 0.4587, 0.1424, 0.1686]], "relaxed_in": "r²SCAN", "starting_structure": "a measured one from the Crystallography Open Database"}, "ground_state": {"method": "r²SCAN", "program": "our DFT code", "energy_above_hull_meV_per_atom": 0, "magnetic_order": "none"}, "notes_on_the_results": {"notes": ["VASP then ran HSE06 on two of the defect's structures and on the perfect cell, with the atoms held. Those are the states that were stable in r²SCAN or might become so, and the hybrid hasn't tested any other charge. The valence-band top is the perfect cell's highest level, moved by r²SCAN's step from its k-point to the true top, and the gap of 6.8 eV is HSE06's by our DFT code.", "As the Fermi level rises through the gap, the defect's charge goes from 0 to −1. (0/−1) lies 0.93 eV above the valence-band top and 5.91 eV below the conduction-band bottom. No positive state was found to be stable in the gap (but no starting structure put a second hole into the first one's distortion).", "Counting from the valence-band top, the study from r²SCAN's energies, in the same gap, has (0/−1) at 1.62 eV. That study's energy at a charge of 0 isn't plain r²SCAN's, whose self-interaction tends to spread a carrier. The trapped hole's energy is taken from its orbital, as calculated in the same structure without that carrier.", "At a charge of −1, it has 6 O at 2.48 to 2.65 Å, where Sc had 6 O at 2.05 to 2.26 Å. At a charge of 0, with one unpaired electron and 63% of the atoms' spin on one O, it has 7 O at 2.49 to 2.98 Å, where Sc had 6 O at 2.05 to 2.26 Å.", "With self-interaction taken out, the study in r²SCAN traps a hole 1.62 eV from the valence-band top, at a charge of 0. Methods can differ by half an eV or more on such a carrier, even on one structure.", "HSE06 often makes so wide a gap too narrow, by a few tenths of an eV or, in the widest, by over 2 eV, so levels may lie further from one edge or both than is given, and one just inside the true gap may be missed."]}, "run_times": {"this_property": ["Our DFT code, r²SCAN single point (32 atoms, 24 k-points): 22 s on 4 vCPUs (AMD EPYC).", "Our DFT code, HSE06 single point with band energies (32 atoms, 12 k-points, bands at 3 k-points): 1.8 min on 16 vCPUs (AMD EPYC).", "Our DFT code, r²SCAN single point with band energies (32 atoms, 48 k-points, bands at 4 k-points): 25 s on 16 vCPUs (AMD EPYC).", "Our DFT code, r²SCAN DFPT Γ-point phonons, permittivity and Born charges with their ground state (32 atoms, 24 k-points, further k-points of its own for the field's response): 81 s on 16 vCPUs (AMD EPYC).", "pydefect, finite-size charge corrections, 19 runs: 2 to 4 s each on 4 vCPUs, summing to 45 s.", "Its runs, timed or not, include those on the perfect crystal, and the semilocal search for the defect's structures."]}}